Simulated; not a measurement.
{"formula": "Mg14NiMnO16", "space_group": "Pmmm", "property": "relaxed structure and formation energy", "method": {"name": "r²SCAN+U (U = 2.4 eV on Ni and 1.7 eV on Mn)", "program": "dft", "known_error": "On oxides and halides with a U in our tests, it missed measured formation enthalpies by 0.03 eV per atom and volumes by 1% on average. Its competing phases and elements may have used any of our builds. Put on one zero, their energies agreed within 0.13 meV per atom in nine of ten, but about one magnetic run in fifty ended in another state."}, "notes": ["A learned potential took the relaxation's first steps, and DFT finished it. No distortion of lower symmetry was looked for, except any that an order of spins or orbitals brings, so the crystal may be unstable against one.", "The hull is built from a list of measured and predicted phases of these elements, in the same method. Most of those were relaxed by a learned potential and then loosely by DFT, which in a few left the potential's cell as it was.", "The energies of the metals with a U, and of O₂, F₂ and Cl₂, each have a shift that is fitted to measured formation enthalpies.", "A label such as Mg1 counts that element's sites, in the structure's order.", "The formation energy is relative to hcp Mg, Ni's fitted energy, Mn's fitted energy and O₂'s fitted energy.", "The relaxed crystal is itself among the listed phases, one from the Materials Project.", "In our tests on oxides, the gap in r²SCAN with a U missed measured ones by 0.5 eV on average, and was about as often too wide as too narrow.", "r²SCAN+U can choose the wrong magnetic order, or give one to a crystal that really has none."], "caution": "Some of these results are doubtful; see the notes after them.", "structure": {"cell": {"a": 4.22, "b": 8.442, "c": 8.441}, "sites": [["Mg", "1a", 0, 0, 0], ["Mg", "1e", 0, 0.5, 0], ["Mg", "2o", 0.5, 0.2495, 0], ["Mg", "2p", 0.5, 0.2467, 0.5], ["Mg", "2s", 0.5, 0, 0.2511], ["Mg", "2t", 0.5, 0.5, 0.2481], ["Mg", "4u", 0, 0.2483, 0.2497], ["Ni", "1c", 0, 0, 0.5], ["Mn", "1g", 0, 0.5, 0.5], ["O", "1b", 0.5, 0, 0], ["O", "1d", 0.5, 0, 0.5], ["O", "1f", 0.5, 0.5, 0], ["O", "1h", 0.5, 0.5, 0.5], ["O", "2m", 0, 0.2488, 0], ["O", "2n", 0, 0.2444, 0.5], ["O", "2q", 0, 0, 0.248], ["O", "2r", 0, 0.5, 0.2431], ["O", "4v", 0.5, 0.25, 0.2508]], "relaxed_in": "r²SCAN+U (U = 2.4 eV on Ni and 1.7 eV on Mn)", "before_relaxation": {"source": "a calculated one from the Materials Project", "space_group": "Pmmm", "cell": {"a": 4.273, "b": 8.541, "c": 8.542}, "sites": [["Mg", "1a", 0, 0, 0], ["Mg", "1e", 0, 0.5, 0], ["Mg", "2o", 0.5, 0.2494, 0], ["Mg", "2p", 0.5, 0.2466, 0.5], ["Mg", "2s", 0.5, 0, 0.2514], ["Mg", "2t", 0.5, 0.5, 0.2479], ["Mg", "4u", 0, 0.2483, 0.2496], ["Ni", "1c", 0, 0, 0.5], ["Mn", "1g", 0, 0.5, 0.5], ["O", "1b", 0.5, 0, 0], ["O", "1d", 0.5, 0, 0.5], ["O", "1f", 0.5, 0.5, 0], ["O", "1h", 0.5, 0.5, 0.5], ["O", "2m", 0, 0.2488, 0], ["O", "2n", 0, 0.2431, 0.5], ["O", "2q", 0, 0, 0.2484], ["O", "2r", 0, 0.5, 0.2427], ["O", "4v", 0.5, 0.2502, 0.2508]]}}, "values": {"formation_energy_eV_per_atom": -2.863, "energy_above_hull_meV_per_atom": 7, "band_gap_eV": 2.82, "density_g_per_cm3": 3.92, "volume_Å3_per_atom": 9.4, "magnetic_order": "antiferromagnetic", "kind_of_order_is_decided_in_this_method": true, "net_moment_μB_per_formula_unit": 0.0, "dimensions_of_bonding": 3, "is_polar": false, "nearest_neighbours_Å": {"Mg–O": 2.05, "Ni–O": 2.06, "Mn–O": 2.11}, "neighbours": {"Mg1, Mg2, Mg3, Mg4, Mg5, Mg6 and Mg7": "6 O at 2.05 to 2.14 Å [MgO₆ octahedron]", "Ni": "6 O (2 at 2.06, 2 at 2.11 and 2 at 2.13 Å) [NiO₆ octahedron]", "Mn": "6 O (2 at 2.11, 2 at 2.16 and 2 at 2.17 Å) [MnO₆ octahedron]", "O1, O3, O5 and O9": "6 Mg at 2.09 to 2.12 Å", "O2": "4 Mg (2 at 2.08 and 2 at 2.10 Å) and 2 Ni at 2.11 Å", "O4": "2 Mn at 2.11 Å and 4 Mg (2 at 2.13 and 2 at 2.14 Å)", "O6": "1 Ni at 2.06 Å, 4 Mg at 2.11 Å and 1 Mn at 2.16 Å", "O7": "5 Mg (1 at 2.09, 2 at 2.10 and 2 at 2.11 Å) and 1 Ni at 2.13 Å", "O8": "5 Mg (1 at 2.05, 2 at 2.11 and 2 at 2.13 Å) and 1 Mn at 2.17 Å"}, "shortest_distances_of_other_pairs_Å": {"Mg–Mg": 2.96, "Mg–Ni": 2.96, "Mg–Mn": 3.0}, "lowest_mixture_of_other_formulas": [{"formula": "MgO", "space_group": "Fm-3m", "share_of_atoms": 0.75, "formation_energy_eV_per_atom": -3.047, "structure_is_from": "the Materials Project"}, {"formula": "Mg3NiO4", "space_group": "Pm-3m", "share_of_atoms": 0.167, "formation_energy_eV_per_atom": -2.607, "structure_is_from": "the Materials Project"}, {"formula": "Mn3O4", "space_group": "I4_1/amd", "share_of_atoms": 0.073, "formation_energy_eV_per_atom": -2.061}, {"formula": "Ni", "share_of_atoms": 0.01}], "energy_above_that_mixture_meV_per_atom": 7}, "notes_on_the_results": {"notes": ["Through its 6 O, each Mg shares edges with 8 to 12 Mg, 0 to 2 Ni and 0 to 2 Mn, and corners with 4 to 6 Mg (Mg–O–Mg 177 to 180°), 0 to 2 Ni and 0 to 2 Mn. Through its 6 O, Ni shares edges with 12 Mg, and corners with 2 Mg, 2 Ni (Ni–O–Ni 180°) and 2 Mn. Through its 6 O, Mn shares edges with 12 Mg, and corners with 2 Mg, 2 Ni and 2 Mn (Mn–O–Mn 180°).", "Another structure of this formula, one from the Materials Project in space group P4/mmm, lies 2 meV per atom above the crystal, which counts as a tie, and has nearly the same volume.", "The lowest calculated mixture of competing phases rests on the fitted energy of Ni, with which that metal's compounds are usually off by 0.1 eV for each of its atoms, and seldom by over 0.3. Alloys and other metal-rich compounds of Ni are left out in r²SCAN+U, and one of them might lower the mixture.", "Occupations of the d shells' natural orbitals, out of 1 for each spin, with U = 1.7 eV on Mn and 2.4 eV on Ni: Ni, majority 1.00 × 4, 0.99 and minority 1.00 × 3, 0.19, 0.15; Mn, majority 1.00 × 3, 0.99, 0.98 and minority 0.12, 0.11, 0.04 × 3.", "Whether the band gap is direct is left open, since the calculated cell, of 64 atoms, is nearly 32 copies of a smaller one, whose bands it folds together."]}, "run_times": {"relaxation_and_ground_state": ["The learned potential PET-OMat, first guess at the structure, which DFT may not use (32 atoms): 9 s on 4 vCPUs (AMD EPYC).", "r²SCAN+U single point, 4 runs (32 atoms, spin-polarised): from 15 s (24 k-points, light settings) to 26 s (32 k-points) on 4 vCPUs (AMD EPYC), summing to 81 s.", "r²SCAN+U single point, 14 runs (spin-polarised): from 9 s (64 atoms, 12 k-points, light settings) to 37 s (64 atoms, 96 k-points) on 16 vCPUs (AMD EPYC), summing to 3.7 min.", "r²SCAN+U relaxation, 2 runs (spin-polarised): 17 s (32 atoms, 32 k-points, 5 steps) and 37 s (64 atoms, 3×3×3 k-mesh, 4 steps) on 16 vCPUs (AMD EPYC).", "r²SCAN+U single point with band energies, 3 runs (64 atoms, 96 k-points, spin-polarised): from 50 s (bands at 10 k-points) to 88 s (bands at 42 k-points) on 16 vCPUs (AMD EPYC), summing to 3.5 min.", "Together these used 2.3 vCPU-hours."]}}